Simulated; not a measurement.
{"formula": "La3Zn2Al3", "space_group": "Cmcm", "property": "orbital make-up of the electronic states", "method": {"name": "r²SCAN, with Löwdin's projections of the states", "program": "our DFT code", "known_error": "In our tests on 61 crystals, our DFT code and VASP agreed within 0.05 eV on a centre and 1 point on a share nine times in ten, but another choice of orbitals often changes a share by 10 to 60% of itself, and typically moves a centre by 0.1 eV, or by 0.3 for an early metal's d and 0.7 for a metal's p."}, "notes": ["Our DFT code projects the states on free atoms' orbitals, made orthogonal by Löwdin's method, and our own script averages over energy, so counts and shares are approximate.", "A shell's centre is the mean energy of the middle 80% of its filled states, over all its element's atoms, and its marks are the means around their 10% and 90% points. Its count includes its share of the bonds, so a formally empty shell has one too.", "In our tests against measurement (in arXiv:1505.05245 and arXiv:2007.11150), r²SCAN put the d states of Zn and Cd 1.6 to 3.2 eV too high.", "Energies are from the Fermi level, and states are counted down to −12 eV, or −17 for La 5d, Zn 3d and Al 3p. A shell may have gaps between its marks, so its centre is a mean and needn't be a level. Weight in a distant band can pull a mark far out, and the centre too.", "Densities of states are of both spins, and are converged to about 5%, except beside narrow peaks and in dips. Those at the Fermi level are averaged over about 0.1 eV, so beside a steep edge they take in its tail.", "The rest of the states lies in shells that aren't named, such as most elements' outer s, or in no orbital, as between the atoms. Most metals' empty p shells aren't projected on, so their neighbours' counts and shares take in part of that weight.", "The d shell of La is wide enough to take in part of the neighbours' states, so its weight in the filled states and at the Fermi level can be too high.", "The f shell of La is empty in the free atom, so its count is mixed in from other states, and its weight in the filled states and at the Fermi level depends much on the projection."], "values": {"filled_shells": {"La 5d": {"electrons_per_atom": 2.3, "centre_eV": -1.85, "lower_mark_eV": -5.2, "upper_mark_eV": -0.4}, "La 4f": {"electrons_per_atom": 0.1, "centre_eV": -1.18, "lower_mark_eV": -3.8, "upper_mark_eV": -0.2}, "Zn 3d": {"electrons_per_atom": 9.9, "centre_eV": -7.28, "lower_mark_eV": -7.4, "upper_mark_eV": -7.2}, "Al 3p": {"electrons_per_atom": 2.4, "centre_eV": -1.8, "lower_mark_eV": -5.1, "upper_mark_eV": -0.5}}, "states_at_the_fermi_level_per_eV_per_atom": 0.35, "mean_states_per_eV_per_atom_in_ranges_from_the_fermi_level": {"−1.5 to 0 eV": 0.74, "−0.3 to 0 eV": 0.44, "0 to 0.3 eV": 0.64, "0 to 1.5 eV": 0.72}, "shares_at_the_fermi_level_percent": {"La 5d": 64, "Al 3p": 19, "La 4f": 5, "Zn 3d": 1, "the rest": 11}, "states_at_the_fermi_level_per_eV_per_atom_of_its_element": {"La 5d": 0.6, "La 4f": 0.05, "Zn 3d": 0.008, "Al 3p": 0.18}}, "structure": {"cell": {"a": 4.694, "b": 10.895, "c": 15.408}, "sites": [["La", "4c", 0, 0.1148, 0.25], ["La", "8f", 0, 0.3959, 0.1076], ["Zn", "8f", 0, 0.3024, 0.5972], ["Al", "4c", 0, 0.8151, 0.25], ["Al", "8f", 0, 0.1138, 0.0353]], "relaxed_in": "r²SCAN", "starting_structure": "a calculated one from the Alexandria database"}, "ground_state": {"method": "r²SCAN", "program": "our DFT code", "energy_above_hull_meV_per_atom": 23, "magnetic_order": "none"}, "notes_on_the_results": {"notes": ["Within 1.5 eV of the Fermi level the density of states, per eV and atom and averaged over about 0.1 eV, is highest (1.04) at the upper end of that range. Within 1.5 eV of the Fermi level it is lowest (0.34) at −0.05 eV."]}, "run_times": {"this_property": ["Our DFT code, r²SCAN single point with density of states (16 atoms, 192 k-points, 1,125-point k-mesh for the density of states): 60 s on 16 vCPUs (AMD EPYC)."]}}